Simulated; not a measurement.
{"reaction": "BMe2(NMe2) → BMe(NMe2) + Me", "what": "Loss of Me from (dimethylamino)dimethylborane as a radical, in the gas", "ligands": {"Me": "methyl", "NMe2": "dimethylamido"}, "about": "Each species is calculated as one uncharged molecule in vacuum, in its lowest form found, whatever its form in a real solid, liquid or vapour. Molecules are chosen to fill series, and some have never been made.", "series": ["Loss of Me from MMe2(NMe2) as a radical, in the gas", "Loss of X from B(NMe2)X2 as a radical, in the gas", "Loss of Me from BMe2Z as a radical, in the gas", "Loss of Me from BMeₙ(NMe2)₃₋ₙ as a radical, in the gas"], "method": {"program": "The DFT code, in Gaussian basis sets, with all electrons and scalar relativity (X2C).", "structures": "Shapes, conformers and spins were searched with the learned potential OrbMol-v2. The lowest few of each spin were then relaxed in PBE0-D3(BJ), which also gave the harmonic vibrations. That used x2c-TZVPPall on C and H, and the energies' basis on other atoms.", "energies": "Single points on those structures, each with a search for lower electronic states, in x2c-TZVPPall (quadruple zeta from K on) with added diffuse functions, and with no counterpoise correction. Open shells are unrestricted, and so is a singlet where that lowers it. Each species has the spin that is lowest in ωB97M-V, which is the main method. ωB97M(2) is a double hybrid.", "CCSD(T)": "On restricted Hartree–Fock orbitals, in x2c-TZVPPall, plus MP2's change on going to x2c-QZVPPall with added diffuse functions. Hf to Hg instead have cc-pwCVTZ-PP and cc-pwCVQZ-PP, with core potentials. The valence is correlated, with any shells just under it, and the rest is frozen. It isn't extrapolated to a complete basis.", "thermal_terms": "An ideal gas at 1 bar, of rigid rotors with PBE0-D3(BJ)'s unscaled harmonic vibrations. The entropy of modes under about 100 cm⁻¹ is damped by Grimme's formula. Only one conformer counts, so entropies and free energies of floppy molecules are rough. All the methods share these terms, and the spin–orbit shift.", "charges_and_bond_orders": "Intrinsic charges and spin populations come from the DFT code's own form of intrinsic atomic orbitals, and bond orders are Wiberg–Mayer indices in similar orbitals.", "spin_orbit_coupling": "Only degenerate radicals' first-order lowering is counted, from their PBE0 orbitals, or for a free atom from the DFT code's built-in PBE atom."}, "check_against_measurements": "This reaction counts as unchecked, as the check had too few cases like it. On 36 measured main-group bond enthalpies (nearly all to H, halogens or alkyls, and none of them to Ga or In), ωB97M-V is off by a mean of 10 kJ/mol (3.1%), and passes the marks that were set beforehand.", "check_of_the_search": "Of 139 random reactions that were searched again, with 2.5 times the effort and other random starts, 0 of 263 species and 2 of 32 saddles came out over 4 kJ/mol lower. The largest fall in a barrier was 41 kJ/mol (13%). The reaction enthalpies moved by a mean of 0.1 kJ/mol (0.04%). That leaves out 1 whose repeat hadn't ended.", "products_less_reactants": {"enthalpy_at_298_K_kJ_per_mol": {"ωB97M-V": 433.2, "PBE0-D3(BJ)": 413.0, "r²SCAN-D4": 390.5, "ωB97M(2)": 430.2, "CCSD(T)": 421.8}, "agreement": "The 5 values agree on its sign. They span 43 kJ/mol, or 10% of ωB97M-V's.", "its_parts_kJ_per_mol": {"ωB97M-V electronic energy": 451.6, "spin–orbit shift": 0.0, "PBE0-D3(BJ) zero-point energy": -24.4, "heating to 298 K": 6.0}, "PBE0-D3(BJ)_entropy_at_298_K_J_per_mol_K": 166, "ωB97M-V_Gibbs_energy_at_1_bar_kJ_per_mol": {"298 K": 384, "500 K": 349, "700 K": 315}, "D3(BJ)_dispersion's_part_of_PBE0's_value_kJ_per_mol": 7.2}, "the_broken_bond_in_PBE0-D3(BJ)": {"ligand": "Me", "distances_Å": {"B–C": 1.587}, "bond_order": 0.99, "relaxed_force_constant_N_per_m": 352, "ligand's_intrinsic_charge_e": -0.16, "ligand's_Bader_charge_e": -0.67, "electronic_energy_to_part_the_unrelaxed_fragments_kJ_per_mol": 479, "their_relaxation_afterwards_kJ_per_mol": {"the rest": -7, "the ligand": -41}}, "ceilings_on_the_rate": {"method": "A rough ceiling, as no path was searched: the equilibrium constant, times the rate at which the two products would rejoin if every collision of hard spheres 5 Å across did so, and at most kT/h. A barrier to rejoining, a change of spin or the need to line up makes the real rate lower, perhaps by powers of ten. It's the forward rate alone, in the high-pressure limit, so a small molecule at a reactor's pressure can be far slower, and a surface far faster. The rates aren't checked against measurements, and an error of 10 kJ/mol changes one 8-fold at 300 °C. The methods share their entropies, whose error can be tenfold too, and isn't in the spread.", "200 °C": {"log10_of_the_rate_per_s": {"ωB97M-V": -29.0, "PBE0-D3(BJ)": -26.8, "r²SCAN-D4": -24.3, "ωB97M(2)": -28.7, "CCSD(T)": -27.8}, "spread_across_methods_in_powers_of_ten": 4.7, "in_ωB97M-V": {"set_by": "the products' parting", "ΔH_kJ_per_mol": 434, "log10_of_the_prefactor_of_exp(−ΔH/RT)_per_s": 18.9}}, "300 °C": {"log10_of_the_rate_per_s": {"ωB97M-V": -20.7, "PBE0-D3(BJ)": -18.9, "r²SCAN-D4": -16.8, "ωB97M(2)": -20.4, "CCSD(T)": -19.7}, "spread_across_methods_in_powers_of_ten": 3.9, "in_ωB97M-V": {"set_by": "the products' parting", "ΔH_kJ_per_mol": 434, "log10_of_the_prefactor_of_exp(−ΔH/RT)_per_s": 18.9}}, "400 °C": {"log10_of_the_rate_per_s": {"ωB97M-V": -14.8, "PBE0-D3(BJ)": -13.3, "r²SCAN-D4": -11.5, "ωB97M(2)": -14.6, "CCSD(T)": -14.0}, "spread_across_methods_in_powers_of_ten": 3.3, "in_ωB97M-V": {"set_by": "the products' parting", "ΔH_kJ_per_mol": 434, "log10_of_the_prefactor_of_exp(−ΔH/RT)_per_s": 18.8}}}, "species": [{"species": "BMe2(NMe2)", "name": "(dimethylamino)dimethylborane", "formula": "C4H12BN", "spin": "singlet", "starts_relaxed": {"by the learned potential": 24, "by DFT, until clearly higher": 1}, "in_PBE0-D3(BJ)": {"bonds_to_the_centre": [{"ligand": "Me", "count": 2, "distances_Å": {"B–C": 1.579}, "bond_order": 1.01, "relaxed_force_constant_N_per_m": 358, "ligand's_intrinsic_charge_e": -0.15}, {"ligand": "NMe2", "count": 1, "distances_Å": {"B–N": 1.405}, "bond_order": 1.34, "relaxed_force_constant_N_per_m": 615, "ligand's_intrinsic_charge_e": -0.01}], "angles_degrees": {"C–B–C": [117], "C–B–N": [120, 123]}, "centre's_charge_e": {"intrinsic": 0.32, "Bader": 2.05}, "dipole_moment_D": 1.2, "highest_filled_level_eV": -6.94, "orbital_gap_eV": 6.73, "zero_point_energy_kJ_per_mol": 423.2, "entropy_at_298_K_J_per_mol_K": 372, "strongest_harmonic_infrared_bands_[cm⁻¹,km/mol]": [[1188, 78], [1340, 98], [1563, 135], [3013, 151], [3050, 77]], "atoms_Å": "B 0.000 0.000 0.000; C -0.668 -0.616 1.291; H -1.332 -1.435 0.995; H -1.325 0.133 1.746; H -0.009 -0.993 2.073; C -0.968 0.544 -1.134; H -2.018 0.418 -0.864; H -0.812 1.609 -1.333; H -0.816 0.028 -2.088; C 2.017 0.639 -1.349; N 1.392 0.079 -0.173; C 2.380 -0.377 0.775; H 1.271 0.981 -2.061; H 2.652 -0.104 -1.844; H 2.656 1.490 -1.083; H 1.910 -0.797 1.659; H 3.023 -1.144 0.329; H 3.027 0.450 1.090"}}, {"species": "BMe(NMe2)", "name": "(dimethylamido)(methyl)boron", "formula": "C3H9BN", "spin": "doublet", "⟨S²⟩_in_ωB97M-V": 0.753, "starts_relaxed": {"by the learned potential": 24, "by DFT, until clearly higher": 1}, "in_PBE0-D3(BJ)": {"bonds_to_the_centre": [{"ligand": "Me", "count": 1, "distances_Å": {"B–C": 1.563}, "bond_order": 1.05, "relaxed_force_constant_N_per_m": 367, "ligand's_intrinsic_charge_e": -0.14}, {"ligand": "NMe2", "count": 1, "distances_Å": {"B–N": 1.381}, "bond_order": 1.41, "relaxed_force_constant_N_per_m": 672, "ligand's_intrinsic_charge_e": 0.0}], "angles_degrees": {"C–B–N": [128]}, "centre's_charge_e": {"intrinsic": 0.14, "Bader": 1.43}, "centre's_intrinsic_spin_population": 0.95, "dipole_moment_D": 1.92, "highest_filled_level_eV": -4.85, "orbital_gap_eV": 4.21, "zero_point_energy_kJ_per_mol": 320.6, "entropy_at_298_K_J_per_mol_K": 343, "strongest_harmonic_infrared_bands_[cm⁻¹,km/mol]": [[1182, 46], [1449, 42], [1570, 116], [3018, 136], [3066, 65]], "atoms_Å": "B 0.000 0.000 0.000; C -0.996 0.791 -0.908; H -1.124 1.816 -0.540; H -1.988 0.323 -0.908; H -0.666 0.858 -1.945; C 0.860 -1.052 2.079; N -0.137 -0.310 1.338; C -1.281 0.070 2.144; H 1.687 -1.305 1.419; H 0.435 -1.976 2.486; H 1.243 -0.460 2.917; H -0.972 0.700 2.984; H -2.000 0.623 1.542; H -1.777 -0.815 2.555"}}, {"species": "Me", "name": "methyl radical", "formula": "CH3", "smiles": "[CH3]", "spin": "doublet", "⟨S²⟩_in_ωB97M-V": 0.753}], "run_times": ["search over shapes, conformers and spins, with the learned potential OrbMol-v2, 3 runs (4 to 18 atoms): 14 to 61 s each on 4 vCPUs (AMD EPYC).", "PBE0-D3(BJ) relaxations and vibrations, in the DFT code (18 atoms): 76 s on 8 vCPUs (AMD EPYC).", "single points in four functionals, with PBE0's charges and bond orders, in the DFT code (18 atoms): 68 s on 8 vCPUs (AMD EPYC).", "PBE0-D3(BJ) relaxations and vibrations, in the DFT code, 2 runs (4 to 14 atoms): 14 to 104 s each on 4 vCPUs (AMD EPYC, Intel Xeon).", "single points in four functionals, with PBE0's charges and bond orders, in the DFT code, 2 runs (4 to 14 atoms): 15 to 65 s each on 4 vCPUs (AMD EPYC).", "CCSD(T) in a triple-zeta basis, and MP2 in a quadruple-zeta one, in the DFT code, 2 runs (14 to 18 atoms): 110 to 163 s each on 16 vCPUs (AMD EPYC).", "CCSD(T) in a triple-zeta basis, and MP2 in a quadruple-zeta one, in the DFT code (4 atoms): 4 s on 4 vCPUs (AMD EPYC).", "PBE0-D3(BJ) single points of the two unrelaxed fragments, in the DFT code (14 atoms): 8 s on 4 vCPUs (AMD EPYC)."]}